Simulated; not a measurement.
{"formula": "FeCuSb", "space_group": "P4/nmm", "property": "orbital make-up of the electronic states", "method": {"name": "r²SCAN, with Löwdin's projections of the states", "program": "our DFT code", "known_error": "In our tests on 61 crystals, our DFT code and VASP agreed within 0.05 eV on a centre and 1 point on a share nine times in ten, but another choice of orbitals often changes a share by 10 to 60% of itself, and typically moves a centre by 0.1 eV, or by 0.3 for an early metal's d and 0.7 for a metal's p."}, "notes": ["Our DFT code projects the states on free atoms' orbitals, made orthogonal by Löwdin's method, and our own script averages over energy, so counts and shares are approximate.", "A shell's centre is the mean energy of the middle 80% of its filled states, over all its element's atoms, and its marks are the means around their 10% and 90% points. Its count includes its share of the bonds, so a formally empty shell has one too.", "Energies are from the Fermi level, and states are counted down to −12 eV, or −17 for Sb 5s and Sb 5p. A shell may have gaps between its marks, so its centre is a mean and needn't be a level. Weight in a distant band can pull a mark far out, and the centre too.", "Densities of states are of both spins, and are converged to about 5%, except beside narrow peaks and in dips. Those at the Fermi level are averaged over about 0.1 eV, so beside a steep edge they take in its tail.", "The rest of the states lies in shells that aren't named, such as most elements' outer s, or in no orbital, as between the atoms. Most metals' empty p shells aren't projected on, so their neighbours' counts and shares take in part of that weight.", "These states are calculated without spin–orbit coupling, which would split Sb 5p.", "The remaining notes are on the crystal's structure and ground state.", "r²SCAN puts the magnetic metals Cr, Fe and Co too low in energy beside many of their compounds, so one that has been made can seem unstable, most of all where that element is among its competing phases.", "In square sheets of Fe in tetrahedra, r²SCAN gives moments that are too large, and often a gap. Real crystals with such sheets are mostly metals, with smaller moments or, as in FeSe and LiFeAs, no magnetic order.", "r²SCAN can give a metal moments that are too large, or that the real one lacks, and can choose the wrong order."], "values": {"filled_shells": {"Fe 3d": {"electrons_per_atom": 6.8, "centre_eV": -2.86, "lower_mark_eV": -4.8, "upper_mark_eV": -0.8}, "Cu 3d": {"electrons_per_atom": 9.7, "centre_eV": -3.32, "lower_mark_eV": -4.5, "upper_mark_eV": -2.1}, "Sb 5s": {"electrons_per_atom": 1.7, "centre_eV": -9.79, "lower_mark_eV": -11.7, "upper_mark_eV": -3.3}, "Sb 5p": {"electrons_per_atom": 3.8, "centre_eV": -3.89, "lower_mark_eV": -6.6, "upper_mark_eV": -0.9}}, "states_at_the_fermi_level_per_eV_per_atom": 0.38, "mean_states_per_eV_per_atom_in_ranges_from_the_fermi_level": {"−1.5 to 0 eV": 0.67, "−0.3 to 0 eV": 0.43, "0 to 0.3 eV": 0.34, "0 to 1.5 eV": 0.62}, "shares_at_the_fermi_level_percent": {"Fe 3d": 45, "Sb 5p": 30, "Cu 3d": 11, "Sb 5s": 4, "the rest": 10}, "states_at_the_fermi_level_per_eV_per_atom_of_its_element": {"Fe 3d": 0.52, "Cu 3d": 0.13, "Sb 5s": 0.041, "Sb 5p": 0.34}}, "structure": {"origin_choice": 2, "cell": {"a": 3.872, "c": 6.382}, "sites": [["Fe", "2a", 0.75, 0.25, 0], ["Cu", "2c", 0.25, 0.25, 0.2774], ["Sb", "2c", 0.25, 0.25, 0.6965]], "relaxed_in": "r²SCAN", "starting_structure": "a calculated one from the Materials Cloud three-dimensional crystals database, as copied in the data set Massive Atomic Diversity"}, "ground_state": {"method": "r²SCAN", "program": "our DFT code", "energy_above_hull_meV_per_atom": 45, "magnetic_order": "ferromagnetic"}, "notes_on_the_results": {"notes": ["Within 1.5 eV of the Fermi level the density of states, per eV and atom and averaged over about 0.1 eV, is highest (1.57) at +1.20 eV. It stays above half of that from +1.02 to +1.48 eV. Within 1.5 eV of the Fermi level it is lowest (0.21) at +0.55 eV."]}, "run_times": {"this_property": ["Our DFT code, r²SCAN single point with density of states (6 atoms, 486 k-points, 3,179-point k-mesh for the density of states, spin-polarised): 35 s on 16 vCPUs (Intel Xeon)."]}}